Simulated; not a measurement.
{"formula": "Ca3TeO4Br2", "space_group": "Amm2", "property": "orbital make-up of the electronic states", "method": {"name": "r²SCAN, with Löwdin's projections of the states", "program": "our DFT code", "known_error": "In our tests on 61 crystals, our DFT code and VASP agreed within 0.05 eV on a centre and 1 point on a share nine times in ten, but another choice of orbitals often changes a share by 10 to 60% of itself, and typically moves a centre by 0.1 eV, or by 0.3 for an early metal's d and 0.7 for a metal's p."}, "notes": ["Our DFT code projects the states on free atoms' orbitals, made orthogonal by Löwdin's method, and our own script averages over energy, so counts and shares are approximate.", "A shell's centre is the mean energy of the middle 80% of its filled states, over all its element's atoms, and its marks are the means around their 10% and 90% points. Its count includes its share of the bonds, so a formally empty shell has one too.", "What a shell has below the lowest energy that is counted, as in the 2s bands of N, O and F, is left out, so its count can be short.", "Energies are from the valence-band top, and states are counted down to −12 eV, or −17 for Te 5s. A shell may have gaps between its marks, so its centre is a mean and needn't be a level. Weight in a distant band can pull a mark far out, and the centre too.", "The shares of the highest filled and the lowest empty state are means over any states that are degenerate with them. Those within 0.3 eV can differ, since a flatter band nearby can outweigh that state.", "The empty d shell of Ca is projected on for the shares, and not for the counts.", "The d shell of Ca is wide enough to take in part of the neighbours' states, so its weight in the filled states can be too high.", "These states are calculated without spin–orbit coupling, which would split Br 4p and Te 5p.", "The remaining notes are on the crystal's structure and ground state.", "The gap in r²SCAN is typically 20 to 30% too narrow, by our tests."], "caution": "Some of these results are doubtful; see the notes after them.", "values": {"filled_shells": {"Te 5s": {"electrons_per_atom": 1.3, "centre_eV": -7.97, "lower_mark_eV": -9.3, "upper_mark_eV": -0.3}, "Te 5p": {"electrons_per_atom": 1.9, "centre_eV": -3.89, "lower_mark_eV": -4.7, "upper_mark_eV": -0.5}, "Br 4p": {"electrons_per_atom": 5.7, "centre_eV": -1.83, "lower_mark_eV": -2.9, "upper_mark_eV": -1.0}, "O 2p": {"electrons_per_atom": 5.2, "centre_eV": -2.05, "lower_mark_eV": -4.6, "upper_mark_eV": -0.5}}, "shares_within_0.3_eV_of_the_valence_band_top_percent": {"O 2p": 62, "Te 5p": 12, "Br 4p": 10, "Te 5s": 9, "Ca 3d": 4, "the rest": 3}, "shares_within_0.3_eV_of_the_conduction_band_bottom_percent": {"Ca 3d": 30, "Te 5p": 17, "O 2p": 7, "Te 5s": 3, "Br 4p": 2, "the rest": 41}, "shares_of_the_highest_filled_state_percent": {"O 2p": 59, "Te 5p": 17, "Te 5s": 12, "Br 4p": 8, "Ca 3d": 1, "the rest": 3}, "shares_of_the_lowest_empty_state_percent": {"Ca 3d": 26, "Te 5p": 13, "O 2p": 4, "Te 5s": 1, "the rest": 56}}, "structure": {"cell": {"a": 5.499, "b": 5.511, "c": 12.599}, "sites": [["Ca", "2a", 0, 0, 0], ["Ca", "2a", 0, 0, 0.325], ["Ca", "2b", 0.5, 0, 0.504], ["Te", "2b", 0.5, 0, 0.8449], ["Br", "2a", 0, 0, 0.637], ["Br", "2b", 0.5, 0, 0.1494], ["O", "8f", 0.2655, 0.2346, 0.9059]], "relaxed_in": "r²SCAN", "starting_structure": "a calculated one, made by putting other elements into a structure from the Materials Project or the Crystallography Open Database and relaxing it with the learned potential PET-OMat"}, "ground_state": {"method": "r²SCAN", "program": "our DFT code", "energy_above_hull_meV_per_atom": 0, "magnetic_order": "none"}, "notes_on_the_results": {"notes": ["The rest of the states lies in shells that aren't named, such as most elements' outer s, or in no orbital, as between the atoms. At the conduction-band bottom it is so large that the named shells are a poor description. Most metals' empty p shells aren't projected on, so their neighbours' counts and shares take in part of that weight."]}, "run_times": {"this_property": ["Our DFT code, r²SCAN single point with density of states, 2 runs (10 atoms, 5×5×5 k-mesh, 1,210-point k-mesh for the density of states): 42 to 46 s each on 16 vCPUs (Intel Xeon).", "Of these, the runs added for the analysis of the shells (methods run: r²SCAN) used 12 vCPU-minutes.", "Of these, the runs added for the analysis of the band edges (methods run: r²SCAN) used 11 vCPU-minutes.", "A calculation may also rest on runs that weren't added for it."]}}